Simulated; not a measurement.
{"formula": "Ba2CuScO4", "space_group": "P4/mmm", "property": "lattice thermal conductivity", "of": {"temperature_K": 600}, "method": {"name": "the phonons' Boltzmann equation with three-phonon, four-phonon and isotope scattering, and wave-like tunnelling between branches, on forces from r²SCAN", "program": "The DFT code, phono3py 4.13 and FourPhonon 1.3, with our own scripts for the force constants", "known_error": "In our tests near 300 K, some in PBEsol, crystals that were too anharmonic for this method or had imaginary modes came out at 0.3 to 4 times the measured value."}, "notes": ["The crystal is taken as perfectly ordered, and any mixing of its elements on one kind of site, as in a solid solution, would usually lower the conductivity, and greatly if their masses differ widely.", "Wavevectors q are in the reciprocal axes of the conventional cell.", "The remaining notes are on the crystal's structure and ground state.", "r²SCAN puts Cu's and Ag's filled d levels too high, so such a compound's gap is typically 0.8 to 1.5 eV too narrow, and can close."], "caution": "Some of these results are doubtful; see the notes after them.", "values": {"conductivity_W_per_m_K": null}, "structure": {"cell": {"a": 4.132, "c": 7.957}, "sites": [["Ba", "2g", 0, 0, 0.2675], ["Cu", "1c", 0.5, 0.5, 0], ["Sc", "1d", 0.5, 0.5, 0.5], ["O", "2e", 0, 0.5, 0.5], ["O", "2h", 0.5, 0.5, 0.2244]], "relaxed_in": "r²SCAN", "starting_structure": "a calculated one from the Materials Project"}, "ground_state": {"method": "r²SCAN", "program": "dft", "energy_above_hull_meV_per_atom": 0, "magnetic_order": "none"}, "notes_on_the_results": {"notes": ["The conductivity isn't settled, since at 600 K the calculated widths of its phonons are on average 9.1% of their frequencies, and we trust this perturbation theory only up to 8%. The fitted force constants give no imaginary phonon.", "The solution itself came to 2.11 W/(m K), as a mean over directions. That and the figures below may be far off, and count as no values. In our tests, crystals that were too anharmonic mostly came out at 0.4 to 0.9 times their measured conductivities, but CuI at 4 times. The force constants were fitted to the forces in 90 randomly displaced supercells, with Born charges found by perturbation theory with r²SCAN.", "By direction, the solution came to 2.23 W/(m K) in the plane of a and b, and 1.87 along c.", "The heat capacity is 2.33 MJ/(m³ K). In displacements as large as classical thermal motion's, the cubic forces are 24% of the harmonic ones. The strongest bonds set that figure, which says little of a loosely held atom. Over all the modes, most of which carry little heat, the phonons' widths are on average 9.1% of their frequencies. Four-phonon collisions make 21% of the scattering of those that carry the heat.", "Half of the heat is carried by phonons below 67 cm⁻¹, and nine tenths below 356, in a spectrum that reaches 743. Half is carried by free paths of over 4.1 nm, in modes that hold 1.9% of the heat capacity. Half is carried by phonons that are faster than 3.0 km/s, and half by those that live longer than 1.8 ps. These medians follow whichever modes still carry the heat, so more scattering can raise them.", "By frequency, in steps of 50 cm⁻¹ from zero, the shares of the heat are 42, 16, 7, 6, 4, 5, 9, 5 and 3%, with 2% above 450. By branch, counted from the lowest at each wavevector, the first 6 carry 19, 19, 17, 1, 2 and 1%, and the other 18 together 41%.", "These are the 8 modes with the largest shares of the heat on this mesh of 1,183 wavevectors, each with its number of equivalent wavevectors, its frequency, speed and lifetime, and their joint share: branch 3 at q = (1/13, 0, 0), ×4, 34 cm⁻¹, 5.3 km/s, 17 ps, 5.2%; branch 3 at q = (1/13, 0, 1/7), ×8, 43 cm⁻¹, 4.6 km/s, 8.3 ps, 3.3%; branch 1 at q = (1/13, 0, 1/7), ×8, 23 cm⁻¹, 2.9 km/s, 16 ps, 2.5%; branch 2 at q = (1/13, 0, 0), ×4, 20 cm⁻¹, 3.2 km/s, 20 ps, 2.2%; branch 1 at q = (1/13, 0, 0), ×4, 11 cm⁻¹, 1.9 km/s, 55 ps, 2.2%; branch 1 at q = (1/13, 1/13, 1/7), ×8, 31 cm⁻¹, 3.0 km/s, 15 ps, 2.2%; branch 2 at q = (1/13, 1/13, 0), ×4, 29 cm⁻¹, 3.0 km/s, 20 ps, 1.7%; branch 2 at q = (1/13, 0, 1/7), ×8, 30 cm⁻¹, 3.3 km/s, 8.5 ps, 1.7%. The modes nearest Γ also stand for the longer waves that the mesh misses, so their shares, and those of the lowest frequencies, depend on the mesh. The four-phonon rates are sampled at random, so the lifetime and share of a mode that is scattered mostly that way can be far off.", "It would be 25% higher without four-phonon scattering, the same with one isotope of each element, and 1% lower by relaxation times, which treat every collision as resisting the flow. Tunnelling between modes gives 18% of it, or 0.37 W/(m K), which is left out of the shares of the heat above. Our own correction for the longest sound waves, which phono3py's mesh samples poorly, gives 9% of the conductivity. In grains of 100 nm, whose walls scatter every phonon, it is 1.83 W/(m K), or 87% as much. Of the heat in those grains, tunnelling aside, half is carried below 96 cm⁻¹ and nine tenths below 359, and the lowest three branches carry 47%. With the bulk crystal's tunnelling, the conductivity within such a grain is 1.92 W/(m K) along a, 1.92 along b and 1.65 along c. Tunnelling isn't calculated again for the mean values without four-phonon scattering, with one isotope of each element and in grains, but is held at 0.37 W/(m K).", "By the fitted force constants, the lowest optical mode at Γ is 79 cm⁻¹, moving the atoms mostly perpendicular to c, with 100% of its kinetic energy on Ba; and the lowest mode of the waves that double the cell, at Z, is 28 cm⁻¹, moving the atoms mostly perpendicular to c, with 72% of its kinetic energy on Ba, 16% on O and 12% on Sc. Under 40 cm⁻¹ the fit can be off by tens of cm⁻¹, and can hide a weak instability.", "At 600 K its phonons are strongly damped. Heat then also shifts their frequencies, which is left out, and can change the value by a third or more.", "A separate calculation of its harmonic spectrum, by frozen waves, found no imaginary mode at its own wavevectors."]}, "run_times": {"this_property": ["Drawing of randomly displaced supercells: 1 s on 4 vCPUs (AMD EPYC).", "r²SCAN single point, 94 runs: from 14 s (24 atoms, 12 k-points) to 38 s (40 atoms, 2×2×2 k-mesh) on 4 vCPUs (AMD EPYC), summing to 35 min.", "r²SCAN DFPT permittivity and Born charges with their ground state (8 atoms, 100 k-points, further k-points of its own for the field's response): 24 s on 4 vCPUs (AMD EPYC).", "phono3py and FourPhonon, phonon Boltzmann transport with three-phonon scattering and randomly sampled four-phonon processes, after a fit of force constants to given forces (8 atoms, 1,183 three-phonon q-points): 2.9 min on 16 vCPUs (AMD EPYC).", "Together these used 3.1 vCPU-hours."]}}